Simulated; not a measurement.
{"conductor": "Al3Sc (L12)", "boundary": "Σ29 (423)[11-2] symmetric tilt boundary", "disorientation_deg": 46.4, "series": ["The resistance of grain boundaries in Al3Sc (L12): symmetric tilt about [11-2]", "The resistance of the Σ29 (423)[11-2] symmetric tilt boundary in cubic conductors"], "method": "Landauer transmission at zero bias between two semi-infinite perfect crystals, from plane-wave PAW DFT in our DFT code, in r²SCAN, PBEsol and LAK (the meta-GGA of Lebeda, Aschebrock and Kümmel), all on one structure. The junction's potential comes from a slab of 256 atoms, with about 15 Å or more of each crystal, k-points that span 57 Å or more, Fermi–Dirac occupations at 300 K and no search for lower electronic states. Each crystal's potential comes from a bulk run of its own. The plane waves fade out smoothly around 330 eV in r²SCAN, 300 eV in PBEsol and 570 eV in LAK. The conductance per area, G, is averaged over the electrons' energies at 300 K, with the atoms at rest, and is summed over 330 inequivalent k-points in r²SCAN, which the program refined. With G₁ and G₂ the perfect crystals' ballistic conductances, the specific resistance is 1/G − (1/G₁ + 1/G₂)/2, a formula that takes the arriving electrons' directions to be randomised. 1 fΩ m² is 10⁻¹⁵ Ω m². In r²SCAN, PBEsol and LAK we left out the program's second self-consistent run, at 300 K and on refined k-points.", "structure_found_by": "The clean boundary is flat, ordered and at 0 K. 642 trials on interatomic potentials, ranked by the learned potential PET-MAD, proposed its forms, at the crystal's own composition. r²SCAN relaxed the best in a periodic bicrystal, whose boundaries are about 12 Å apart, and this is the lowest that ended soundly, or the simplest that ties with it. It was then set between two perfect crystals at r²SCAN's lattice, which were held at the offset of that bicrystal's grains, and r²SCAN relaxed the 19 Å between them again, in a slab with about 7 Å or more of each.", "tests": "On 15 ordered grain boundaries in 11 conductors, 25 Å of each crystal in the slab changed the resistance by at most 0.5%. Relaxing a region about 10 Å thicker around each of those boundaries changed its resistance by at most 2%. As a second code, SIESTA with TBtrans repeated 200 of our smaller ordered boundaries in PBEsol, on the same structures and by the same formula. Of those, 95 had a guest, and 183 were drawn at random. It gave no result on 2 more. Our DFT code's whole resistance differed from SIESTA's by a median 1.3%, and by at most 20%.", "lab_check": "We found no usable measurement of the resistance of a boundary or fault in such a compound. On elemental metals' clean boundaries this method missed its lab check, as in earlier studies, since real polycrystals resisted up to several times as much.", "results": {"r²SCAN": {"specific_resistance_fOhm_m2": 1.97, "conductance_per_fOhm_m2": 0.2659, "perfect_crystal's_ballistic_conductance_per_fOhm_m2": 0.558, "percent_of_channels_reflected": 52.3, "program's_estimate_of_the_k_sum's_error_in_the_conductance_percent": 0.8}, "PBEsol": {"specific_resistance_fOhm_m2": 1.94, "conductance_per_fOhm_m2": 0.2683, "perfect_crystal's_ballistic_conductance_per_fOhm_m2": 0.56, "percent_of_channels_reflected": 52.1, "program's_estimate_of_the_k_sum's_error_in_the_conductance_percent": 0.7}, "LAK": {"specific_resistance_fOhm_m2": 2.0, "conductance_per_fOhm_m2": 0.264, "perfect_crystal's_ballistic_conductance_per_fOhm_m2": 0.558, "percent_of_channels_reflected": 52.7, "program's_estimate_of_the_k_sum's_error_in_the_conductance_percent": 0.7}}, "range_across_methods_as_percent_of_their_mean": 2.8, "resistivity_that_one_such_boundary_across_a_line_every_10_nm_would_add_uOhm_cm": {"r²SCAN": 19.7, "PBEsol": 19.4, "LAK": 20.0}, "copper_calculated_likewise": {"boundary": "Σ5 (210)[001] symmetric tilt boundary", "specific_resistance_fOhm_m2": {"r²SCAN": 0.142, "PBEsol": 0.14, "LAK": 0.146}, "this_boundary's_over_that": {"r²SCAN": 14, "PBEsol": 14, "LAK": 14}}, "the_boundary": {"about": "In r²SCAN, for the clean boundary in the periodic bicrystal. A bond joins unlike atoms within 3.61 Å. An atom is disturbed if its neighbours lie, as a root mean square, over a tenth of the shortest bond from their places in either grain.", "lattice_constants_A": [4.087, 4.087, 4.087], "energy_J_m2": 1.046, "excess_volume_A3_per_A2": 0.35, "repeat's_area_A2": 89.9, "the_boundary's_plane_is": "no mirror or glide plane", "disturbed_atoms_per_nm2": 31.1, "net_bonds_missing_per_nm2": 8.9, "shortest_distances_A": {"bicrystal": {"Al–Al": 2.59, "Al–Sc": 2.7, "Sc–Sc": 3.61}, "bulk": {"Al–Al": 2.89, "Al–Sc": 2.89, "Sc–Sc": 4.09}}}, "its_electrons": {"method": "r²SCAN", "percent_reflected_at_0.15_eV_below_the_Fermi_level_at_it_and_0.15_eV_above": [52, 52, 52]}, "structure": {"repeat_in_the_plane_A": [[10.0101, 0.0, 0.0], [1.6684, 8.9843, 0.0]], "lower_crystal": {"fills_the_heights_below_A": 3.123, "vectors_A": [[-1.6684, -8.9843, 0.0], [10.0101, 0.0, 0.0], [-5.0051, -2.7882, 0.7589]], "atoms_A": [["Sc", 10.815, 6.79, 3.692], ["Al", 9.98, 8.803, 5.589], ["Al", 9.98, 6.015, 6.348], ["Al", 12.483, 7.409, 5.969]]}, "atoms_between_A": [["Al", 8.312, 8.179, 3.318], ["Al", 3.308, 8.181, 3.319], ["Al", 5.807, 6.791, 3.703], ["Sc", 10.815, 6.786, 3.705], ["Al", 3.308, 5.395, 4.077], ["Al", 8.311, 5.393, 4.078], ["Al", 0.799, 3.996, 4.457], ["Sc", 5.81, 3.996, 4.448], ["Al", 8.318, 2.61, 4.84], ["Al", 3.306, 2.603, 4.828], ["Al", 5.808, 1.204, 5.216], ["Sc", 0.806, 1.205, 5.218], ["Al", 4.977, 8.797, 5.594], ["Al", 9.982, 8.799, 5.6], ["Al", 2.469, 7.403, 5.982], ["Sc", 7.481, 7.408, 5.999], ["Al", 9.979, 6.007, 6.365], ["Al", 4.974, 6.007, 6.356], ["Al", 7.479, 4.615, 6.719], ["Sc", 2.474, 4.618, 6.737], ["Al", 4.974, 3.217, 7.102], ["Al", 9.984, 3.215, 7.127], ["Sc", 7.476, 1.825, 7.497], ["Al", 2.473, 1.819, 7.494], ["Al", 9.98, 0.437, 7.892], ["Al", 4.979, 0.426, 7.894], ["Sc", 4.132, 8.018, 8.244], ["Al", 9.15, 8.033, 8.284], ["Al", 6.63, 6.644, 8.659], ["Al", 1.638, 6.629, 8.663], ["Al", 4.134, 5.225, 9.007], ["Sc", 9.14, 5.233, 9.033], ["Al", 6.633, 3.87, 9.33], ["Al", 1.67, 3.854, 9.377], ["Al", 9.117, 2.468, 9.773], ["Sc", 4.111, 2.423, 9.766], ["Al", 1.629, 1.066, 10.149], ["Al", 6.61, 1.015, 10.219], ["Al", 5.839, 8.631, 10.576], ["Sc", 10.842, 8.707, 10.602], ["Al", 8.321, 7.26, 10.922], ["Al", 3.258, 7.12, 10.949], ["Sc", 5.778, 5.81, 11.304], ["Al", 10.823, 5.812, 11.318], ["Al", 8.334, 4.469, 11.741], ["Al", 3.331, 4.431, 11.771], ["Al", 5.873, 3.087, 11.817], ["Sc", 0.824, 3.101, 11.915], ["Al", 6.74, 7.756, 12.982], ["Sc", 2.456, 0.065, 12.988], ["Al", 1.585, 7.598, 13.023], ["Al", 9.163, 8.917, 13.1], ["Al", 9.851, 1.161, 13.507], ["Al", 5.045, 1.398, 13.596], ["Al", 2.724, 2.761, 13.898], ["Sc", 7.588, 2.816, 13.968], ["Al", 5.069, 4.262, 14.159], ["Al", 9.918, 4.403, 14.207], ["Al", 7.534, 5.662, 14.578], ["Sc", 2.535, 5.51, 14.578], ["Al", 5.04, 6.973, 14.969], ["Al", 9.995, 6.982, 15.077], ["Al", 2.55, 8.338, 15.403], ["Sc", 7.544, 8.418, 15.533], ["Al", 3.343, 0.775, 15.776], ["Al", 8.374, 0.758, 15.815], ["Sc", 0.837, 2.201, 16.06], ["Al", 5.878, 2.208, 16.189], ["Al", 3.362, 3.576, 16.51], ["Al", 8.377, 3.611, 16.559], ["Sc", 5.862, 4.985, 16.923], ["Al", 10.869, 4.982, 16.916], ["Al", 3.353, 6.347, 17.297], ["Al", 8.364, 6.372, 17.336], ["Al", 5.836, 7.761, 17.696], ["Sc", 10.878, 7.763, 17.729], ["Al", 1.688, 0.188, 18.059], ["Al", 6.711, 0.189, 18.112], ["Al", 9.218, 1.58, 18.437], ["Sc", 4.199, 1.573, 18.443], ["Al", 1.693, 2.966, 18.807], ["Al", 6.702, 2.973, 18.839], ["Al", 4.196, 4.355, 19.214], ["Sc", 9.205, 4.364, 19.213], ["Al", 6.698, 5.755, 19.6], ["Al", 1.699, 5.74, 19.592], ["Al", 9.204, 7.145, 19.986], ["Sc", 4.187, 7.144, 19.961], ["Al", 1.702, 8.544, 20.359], ["Al", 6.694, 8.545, 20.361], ["Al", 2.527, 0.954, 20.724], ["Sc", 7.541, 0.957, 20.739], ["Al", 5.032, 2.349, 21.112], ["Al", 10.045, 2.348, 21.105], ["Al", 7.531, 3.749, 21.494], ["Sc", 2.533, 3.738, 21.491]], "upper_crystal": {"fills_the_heights_above_A": 21.687, "vectors_A": [[1.6684, 8.9843, 0.0], [-10.0101, 0.0, 0.0], [5.0051, 2.7882, 0.7589]], "atoms_A": [["Sc", 0.864, 2.195, 16.185], ["Al", 1.698, 0.181, 18.082], ["Al", 1.698, 2.969, 18.841], ["Al", -0.804, 1.575, 18.461]]}}, "run_times": ["r²SCAN relaxation between two leads, in our DFT code (168 atoms): 16 s on one H200.", "r²SCAN transmission in our DFT code (256 atoms): 1,812 s on 32 vCPUs (AMD EPYC).", "PBEsol transmission in our DFT code (256 atoms): 172 s on one H100.", "transmission in our DFT code, with no result as it passed its time limit: 36,004 s on 32 vCPUs (Intel Xeon).", "LAK transmission in our DFT code (256 atoms): 330 s on one H100."]}